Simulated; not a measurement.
{"formula": "CrMn2AsN", "space_group": "I-42m", "property": "plasma frequency and Fermi velocity", "method": {"name": "r²SCAN", "program": "The DFT code and BoltzTraP2 26.3.1", "known_error": "In our tests on 28 metals, its plasma frequencies missed the measured ones by 13% in the median and were mostly too high, most of all in the magnets Fe and FeSn, at 1.7 and 2.6 times the measured."}, "notes": ["BoltzTraP2 interpolated the bands from 205 irreducible k-points. The sums over the Fermi surface are at 300 K, without spin–orbit coupling. The plasma frequency is Drude's, unscreened. All electrons are taken to have one mean free path λ, which isn't calculated. Correlations that make electrons heavier are left out.", "These are the figures of the magnetic order that is given, and can change much with that order.", "The remaining notes are on the crystal's structure and ground state.", "A non-collinear magnetic order, of which none was calculated, may be lower.", "r²SCAN can give a metal moments that are too large, or that the real one lacks, and can choose the wrong order.", "r²SCAN's large moments on Mn made several metals' volumes over 5% too large in our tests."], "caution": "The crystal's structure or ground state is in some doubt; see the notes after the results.", "values": {"plasma_frequency_eV": 2.86, "rms_fermi_velocity_1e5_m_per_s": 3.6, "resistivity_times_mean_free_path_1e-16_ohm_m2": 22.9, "lowest_plasma_frequency_eV": 1.24, "highest_plasma_frequency_eV": 3.39, "resistivity_times_mean_free_path_along_best_axis_1e-16_ohm_m2": 16.7, "resistivity_times_mean_free_path_along_worst_axis_1e-16_ohm_m2": 89.5}, "structure": {"cell": {"a": 5.633, "c": 8.401}, "sites": [["Cr", "4c", 0, 0.5, 0], ["Mn", "8i", 0.2029, 0.2029, 0.2376], ["As", "2a", 0, 0, 0], ["As", "2b", 0, 0, 0.5], ["N", "4d", 0, 0.5, 0.25]], "relaxed_in": "r²SCAN", "starting_structure": "a calculated one, made by putting other elements into a structure from the Materials Project or the Crystallography Open Database and relaxing it with the learned potential PET-OMat"}, "ground_state": {"method": "r²SCAN", "program": "dft", "energy_above_hull_meV_per_atom": 105, "magnetic_order": "antiferromagnetic"}, "notes_on_the_results": {"notes": ["The plasma frequency is 3.39 eV in the ab plane and 1.24 along c, with a root mean square of 2.86. On their own k-mesh, these sums have 0.32 states per eV and atom at the Fermi level.", "The resistivity times λ is 16.7 × 10⁻¹⁶ Ω m² in the ab plane and 89.5 along c, with a harmonic mean of 22.9.", "The remaining notes are on the crystal's structure and ground state.", "The crystal's relaxation began in space group I4/mcm with 10 atoms in the primitive cell, and didn't keep that symmetry.", "Against the structure on which the magnetic orders were first compared, the lowest one's relaxation strains the crystal by up to 2.7% and shifts atoms by up to 0.15 Å."]}, "run_times": {"this_property": ["r²SCAN single point with band energies, 5 runs (20 atoms, 392 k-points, spin-polarised): from 37 s (bands at 39 k-points) to 2.5 min (bands at 320 k-points) on 16 vCPUs (AMD EPYC), summing to 7.8 min.", "BoltzTraP2, band interpolation and Boltzmann transport, 3 runs (20 atoms, 16 bands): from 4 s (39 irreducible k-points) to 5 s (205 irreducible k-points) on 4 vCPUs (AMD EPYC), summing to 13 s.", "Together these used 2.1 vCPU-hours."]}}